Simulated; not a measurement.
{"step": "cyclo[CH2CH2CH2CH2CHCH]* → cyclo[CH2CH2CH2CHCHCH]* + H*", "face": "TiSi(210)", "about": "Part of a network of reactions for the thermal atomic layer deposition of TiSi on itself. The slab was cut from the crystal at rev-vdW-DF2's lattice (a = 6.520, b = 3.632, c = 4.994 Å), and is 8.2 Å thick, with its lowest 56% of atoms held and Si outermost. In rev-vdW-DF2 it had the lowest surface energy of 38 endings of 9 low-index faces that aren't polar, each in its smallest cell, at chemical potentials midway between those of the film's equilibria with its two neighbouring solids. In rev-vdW-DF2's tests of this slab with Cl, CO and an adatom, a finer k-mesh than the energies' moved an energy of adsorption by up to 0.005 eV (0.3%), a wider cell (where the site was the same) by 0.006 eV (0.4%), and more held layers by 0.03 eV (1.6%), where the percentages are of those energies' mean size.", "method": "Plane-wave PAW DFT in our DFT code. rev-vdW-DF2 made the structures and vibrations, from starts that learned potentials proposed, and r²SCAN+rVV10, optB88-vdW and RPBE are single points on those structures. optB88-vdW is close kin to rev-vdW-DF2, so their agreement shows little, and RPBE has no dispersion, so it binds large fragments too weakly. A star marks what is adsorbed. Each fragment is alone in its cell on a clean face, where a film that grows is crowded and rough. Energies are electronic, with no zero-point energy unless they say so. The slab is Ti32Si32, with its lowest 36 atoms held, in a cell of 0.97 nm² by 27.5 Å, with a dipole correction. Its k-mesh is 2×2 shifted for structures and 3×3 shifted for energies, which are extrapolated from a Gaussian smearing of 0.2 eV. Each energy had a search for lower electronic states. rev-vdW-DF2's also tested for a magnet, and the other methods have spin only where it found one. Wavenumbers are with the slab held still, so by the reduced mass the stretch of a bond to one of its atoms is too low, by up to about half where that atom is much the lighter. Reactants and products are each at their lowest found, and apart, from runs that aren't among those timed here. Free molecules and solids were relaxed in rev-vdW-DF2 too, in cells and meshes of their own, and each method has one cutoff for them and the slab. Atoms count as bonded within 1.22 times the sum of their covalent radii plus 0.1 Å, and hollows of different stacking aren't told apart.", "search": "The learned potential PET-MAD began 18 scans and 40 guesses with the bonds half made, and refined the lowest, which it also tried at 24 other places. Another learned potential climbed from 32 copies of the lowest tops. DFT tried 3 of the lowest paths, and a lower one may exist. Moves between sites and conformers are taken to be faster than the step. One calculator jumped between all these structures, which is the likely cause of any warning on its trajectory's energy.", "known_errors": ["Against 15 barriers of small molecules on Ru, Rh, Ir and NiAl, derived from measurements (three are those of functionals that match molecular beams, one of them RPBE), the mean absolute error was 0.41 eV (46% of the mean size) in rev-vdW-DF2, 0.50 (55%) in r²SCAN+rVV10, 0.35 (39%) in optB88-vdW and 0.16 (18%) in RPBE. On average rev-vdW-DF2 put the 7 from the gas 0.56 eV (77%) too low, the 5 splittings on the surface 0.29 eV (31%) too low and the 3 recombinations 0.28 eV (22%) too high. In rev-vdW-DF2, 29 differences between them of over 0.2 eV (0.87 on average) were 58% off, and 86% had the right sign. So rev-vdW-DF2 missed our pass mark (0.2 eV and 25%, with differences under 50% off and 85% right in sign). RPBE met it. Trends between faces are barely tested. No measured case had a halogen, a precursor or a large ligand, or was on Mo or a silicide.", "A random 162 steps were searched again on PET-MAD alone, about three times as hard and from another seed. In rev-vdW-DF2 its top was over 0.1 eV lower (about 14% of a typical barrier) in 24, and that much higher in 11. Only 10 of the lower ones were converged saddles that lead to the products, and those were at most 0.5 eV lower.", "As a test of the program alone, VASP made r²SCAN+rVV10 single points on the same structures for 1099 steps of smaller fragments without spin. Its barriers differed from our DFT code's by a mean 0.004 eV (0.6% of their mean size), and by at most 0.03."], "outcome": "The top is a saddle that was converged on DFT's forces, with a negative curvature along its mode. DFT relaxations from its two sides gave the structures before and after it. Those could stop at 0.05 eV/Å, so either may be a shelf and no true minimum.", "top_above_the_reactants_eV": {"rev-vdW-DF2": 0.63, "r²SCAN+rVV10": 0.71, "optB88-vdW": 0.76, "RPBE": 1.1, "range": "0.47 eV, 59% of their mean size (0.13 eV without RPBE)"}, "top_above_the_free_molecule_eV": {"rev-vdW-DF2": -0.19, "r²SCAN+rVV10": -0.16, "optB88-vdW": -0.14, "RPBE": 1.18, "range": "1.37 eV, 328% of their mean size (0.05 eV without RPBE)", "signs": "differ, but only by RPBE's"}, "reaction_energy_eV": {"rev-vdW-DF2": 0.21, "r²SCAN+rVV10": 0.25, "optB88-vdW": 0.29, "RPBE": 0.67, "range": "0.46 eV, 130% of their mean size (0.08 eV without RPBE)", "signs": "agree"}, "rates": {"about": "By transition-state theory, at kT/h over the highest in free energy of the top and the two sides, with no tunnelling, diffusion or count of equivalent paths. Where two fragments meet, a constant is per site, and is to be multiplied by both coverages. The adsorbate's atoms vibrate harmonically on a rigid slab, with imaginary modes and those under 50 cm⁻¹ raised to that, which understates the entropy of what is loosely bound.", "°C": [200, 300, 400], "forward": {"rev-vdW-DF2_zero_point_change_to_the_top_eV": -0.17, "rev-vdW-DF2_prefactor_over_the_top_at_300_°C_per_s": "3.2e+11", "log10_rate_constant_per_s": {"rev-vdW-DF2": [6.5, 7.4, 8.0], "r²SCAN+rVV10": [5.7, 6.7, 7.5], "optB88-vdW": [5.1, 6.3, 7.1], "RPBE": [1.5, 3.3, 4.6], "range": [5.0, 4.1, 3.4], "range_without_RPBE": [1.4, 1.1, 0.9]}}, "backward": {"rev-vdW-DF2_zero_point_change_to_the_top_eV": -0.02, "rev-vdW-DF2_prefactor_over_the_top_at_300_°C_per_s": "6.2e+12", "log10_rate_constant_per_s": {"rev-vdW-DF2": [8.4, 9.2, 9.8], "r²SCAN+rVV10": [8.1, 9.0, 9.6], "optB88-vdW": [7.9, 8.8, 9.4], "RPBE": [8.4, 9.2, 9.8], "range": [0.5, 0.4, 0.4], "range_without_RPBE": [0.5, 0.4, 0.4]}}, "from_the_gas": {"about": "Of an ideal gas that is trapped at every collision, and then either leaves or takes this step, on 15 sites a nm².", "collisions_per_site_and_s_at_10_Pa": [8900.0, 8100.0, 7500.0], "log10_chance_per_collision": {"rev-vdW-DF2": [-1.7, -2.1, -2.4], "r²SCAN+rVV10": [-2.0, -2.4, -2.6], "optB88-vdW": [-2.2, -2.6, -2.8], "RPBE": [-16.3, -14.2, -12.7], "range": [14.6, 12.1, 10.3], "range_without_RPBE": [0.5, 0.5, 0.4]}}}, "in_rev-vdW-DF2": {"apart": {"cyclo[CH2CH2CH2CH2CHCH]*": "no bond to the slab", "cyclo[CH2CH2CH2CHCHCH]*": "C to 1 Ti; C to 1 Si", "H*": "H to 1 Si and 2 Ti"}, "along_the_path": {"before": {"eV_against_the_top_on_the_structures_mesh": -0.43, "parting_C14–H16_Å": 1.16, "bonded": "C to 1 Ti (×2); C to 1 Si and 1 Ti; H to 1 Ti"}, "top": {"eV_against_the_top_on_the_structures_mesh": 0.0, "parting_C14–H16_Å": 1.55, "bonded": "C to 1 Ti (×2); C to 1 Si; H to 1 Ti"}, "after": {"eV_against_the_top_on_the_structures_mesh": -0.41, "parting_C14–H16_Å": 2.47, "bonded": "C to 1 Ti; C to 1 Si; H to 1 Si and 2 Ti"}}, "at_the_top": {"bonds_to_the_slab_Å": {"C1–Ti(s)": [2.43], "C3–Si(s)": [2.07], "C14–Ti(s)": [2.5], "H16–Ti(s)": [1.85]}, "own_bonds_Å": {"C1–C3": 1.47, "C3–C5": 1.53, "C5–C8": 1.53, "C8–C11": 1.52, "C1–C14": 1.41, "C11–C14": 1.52}, "bader_charge_e": -0.82, "bader_charges_e": {"C1": -0.18, "C3": -0.41, "C5": 0.05, "C8": 0.04, "C11": 0.05, "C14": -0.12}, "work_function_eV": {"clean": 4.59, "with_it": 3.82}, "d_band_centre_of_the_bonded_atoms_when_clean_eV": 0.99, "largest_move_of_a_slab_atom_Å": 0.17, "wavenumbers_cm-1": "866i 76 80 104 163 210 266 332 345 450 487 530 639 657 793 810 843 861 896 943 961 1006 1029 1049 1073 1098 1122 1175 1228 1263 1295 1303 1325 1355 1407 1412 1427 1444 1510 2781 2892 2912 2933 2946 2965 2985 3025 3075", "structure_Å": "C1 0.00 0.00 2.05; H2 1.09 -0.11 2.09; C3 -0.86 -1.18 2.03; H4 -0.31 -2.11 2.22; C5 -2.12 -1.06 2.90; H6 -2.80 -1.91 2.70; H7 -1.81 -1.14 3.96; C8 -2.85 0.26 2.69; H9 -3.29 0.27 1.66; H10 -3.71 0.35 3.37; C11 -1.92 1.46 2.85; H12 -1.66 1.60 3.91; H13 -2.42 2.39 2.52; C14 -0.60 1.28 2.11; H15 0.08 2.13 2.18; H16 -1.33 1.43 0.75; Ti(s) 0.07 0.77 -0.25; Si(s) -1.49 -1.46 0.08"}}, "notes": ["No barrier was sought between the gas and its adsorbed state."], "run_times": ["a search for a fragment's poses with the learned potential PET-MAD (80 atoms): 397 s on 16 vCPUs (AMD EPYC).", "a search for a step's saddles with the learned potential PET-MAD (80 atoms): 1,433 s on 16 vCPUs (Intel Xeon).", "rev-vdW-DF2 search for a saddle and its ends in our DFT code, with the learned potential PET-MAD choosing the steps, 2 runs (80 atoms): 299 to 309 s each on 16 vCPUs (AMD EPYC).", "rev-vdW-DF2 relaxation of a slab in our DFT code (64 atoms): 52 s on 16 vCPUs (Intel Xeon).", "rev-vdW-DF2 single point on a slab in our DFT code, with a search for lower electronic states, 3 runs (64 to 80 atoms): 33 to 344 s each on 16 vCPUs (AMD EPYC, Intel Xeon).", "r²SCAN+rVV10 single point on a slab in our DFT code, with a search for lower electronic states, 2 runs (64 to 80 atoms): 89 to 207 s each on 16 vCPUs (AMD EPYC).", "optB88-vdW single point on a slab in our DFT code, with a search for lower electronic states, 2 runs (64 to 80 atoms): 37 to 43 s each on 16 vCPUs (AMD EPYC, Intel Xeon).", "RPBE single point on a slab in our DFT code, with a search for lower electronic states, 2 runs (64 to 80 atoms): 33 to 46 s each on 16 vCPUs (AMD EPYC).", "searches for saddles and their ends with a learned potential, and not DFT (80 atoms): 30 s on one shared H100.", "rev-vdW-DF2 force constants of an adsorbate by finite differences in our DFT code, 3 runs (80 atoms): 588 to 766 s each on 16 vCPUs (AMD EPYC, Intel Xeon)."]}